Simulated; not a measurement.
{"material": "ScCu2In", "structure_type": "space group Fm-3m", "space_group": "Fm-3m (225)", "method": "Plane-wave PAW DFT, on a perfect, fully ordered crystal. r²SCAN, PBEsol and RPBE each relaxed it at 0 K within its space group, and searched its primitive cell for a lower electronic or magnetic state. Each keeps its own lattice. The main method is r²SCAN, whose lattice and moments any further method takes, with no such search. Spin–orbit coupling is left out unless it's named. The linearised Boltzmann equation was solved with harmonic phonons and their couplings from density-functional perturbation theory. It leaves out thermal expansion, anharmonicity, defects, and scattering by other electrons or by spins. A mean resistivity is that of the mean conductivity. A mean free path is the Fermi surface's ρλ over the resistivity, unless it's weighted by the current.", "lab_check": "This method missed its lab check. At room temperature the main method differed from the measured phonon-limited resistivities of 10 compounds by a factor of 1.6 on average (7 too low). Studies of one compound can differ by 70%. It differed from 16 less certain values, most of which include defects' resistance, by a factor of 1.9 on average (15 too low).", "conventional_cell_by_method": {"r²SCAN": {"a_A": 6.3628}, "PBEsol": {"a_A": 6.3172}, "RPBE": {"a_A": 6.5006}}, "primitive_cell_in_r²SCAN": {"vectors_A": [[0.0, 3.1814, 3.1814], [3.1814, 0.0, 3.1814], [3.1814, 3.1814, 0.0]], "fractional_sites": [["Sc", 0.0, 0.0, 0.0], ["Cu", 0.25, 0.25, 0.25], ["Cu", 0.75, 0.75, 0.75], ["In", 0.5, 0.5, 0.5]]}, "by_method": {"r²SCAN": {"resistivity_uohm_cm": {"295 K": 14.0, "373 K": 17.8, "673 K": 31.8}, "at_295_K": {"mean_free_path_nm": 9.64, "current_weighted_mean_free_path_nm": 10.4}, "on_the_0_K_Fermi_surface": {"electron_phonon_coupling": 0.292, "transport_coupling": 0.324, "log_mean_phonon_meV": 13.5, "squared_plasma_energy_eV2": 24.8}}, "PBEsol": {"resistivity_uohm_cm": {"295 K": 14.1, "373 K": 17.9, "673 K": 32.0}, "at_295_K": {"mean_free_path_nm": 9.38, "current_weighted_mean_free_path_nm": 10.1}, "on_the_0_K_Fermi_surface": {"electron_phonon_coupling": 0.289, "transport_coupling": 0.321, "log_mean_phonon_meV": 13.4, "squared_plasma_energy_eV2": 24.4}}, "RPBE": {"resistivity_uohm_cm": {"295 K": 15.7, "373 K": 19.9, "673 K": 35.5}, "at_295_K": {"mean_free_path_nm": 8.73, "current_weighted_mean_free_path_nm": 9.35}, "on_the_0_K_Fermi_surface": {"electron_phonon_coupling": 0.295, "transport_coupling": 0.326, "log_mean_phonon_meV": 12.5, "squared_plasma_energy_eV2": 22.8}}, "r²SCAN with spin–orbit coupling": {"resistivity_uohm_cm": {"295 K": 14.2, "373 K": 18.0, "673 K": 32.2}, "at_295_K": {"mean_free_path_nm": 9.55, "current_weighted_mean_free_path_nm": 10.3}, "on_the_0_K_Fermi_surface": {"electron_phonon_coupling": 0.293, "transport_coupling": 0.326, "log_mean_phonon_meV": 13.5, "squared_plasma_energy_eV2": 24.7}}}, "mean_resistivity_at_295_K": {"range_across_methods_as_percent_of_their_mean": 12.0, "over_copper's_in_the_same_functional": {"r²SCAN": 8.47, "PBEsol": 8.67, "RPBE": 8.43, "r²SCAN with spin–orbit coupling": 8.57}}, "convergence_in_r²SCAN_at_295_K": {"meshes": {"electrons": [16, 16, 16], "phonons": [4, 4, 4], "scattering": [16, 16, 16]}, "compared_with": "only a scattering mesh of half the divisions", "largest_change_of_the_resistivity_along_an_axis_percent": 0.0}, "run_times": ["r²SCAN relaxation of the crystal, with a search for lower electronic states, in the DFT code (4 atoms): 34 s on 32 vCPUs (Intel Xeon).", "PBEsol relaxation of the crystal, with a search for lower electronic states, in the DFT code (4 atoms): 30 s on 32 vCPUs (Intel Xeon).", "RPBE relaxation of the crystal, with a search for lower electronic states, in the DFT code (4 atoms): 31 s on 32 vCPUs (Intel Xeon).", "r²SCAN phonons and phonon-limited resistivity, in the DFT code, 2 runs (4 atoms): 279 to 454 s each on 32 vCPUs (AMD EPYC, AMD EPYC 9755).", "PBEsol phonons and phonon-limited resistivity, in the DFT code (4 atoms): 393 s on 32 vCPUs (Intel Xeon).", "RPBE phonons and phonon-limited resistivity, in the DFT code (4 atoms): 55 s on one H100.", "r²SCAN with spin–orbit coupling phonons and phonon-limited resistivity, in the DFT code (4 atoms): 1,029 s on 32 vCPUs (AMD EPYC).", "PBEsol phonons and phonon-limited resistivity, in the DFT code (4 atoms): 38 s on one H100.", "RPBE phonons and phonon-limited resistivity, in the DFT code (4 atoms): 333 s on 32 vCPUs (Intel Xeon).", "r²SCAN with spin–orbit coupling phonons and phonon-limited resistivity, in the DFT code (4 atoms): 116 s on one H100."]}